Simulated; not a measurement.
{"formula": "SrIn2As2", "space_group": "P6_3/mmc", "property": "the elastic constants, and the bulk, shear and Young's moduli, in a hybrid", "method": {"name": "small strains in a hybrid, starting from the crystal as relaxed in r²SCANh", "program": "dft", "run_in": "r²SCANh", "as_run": ["The DFT code strained the relaxed crystal in r²SCANh. Its stresses are corrected for a coarse k-mesh by runs of r²SCAN. r²SCAN has next to no gap there, so a second coarse mesh checks that correction. With unscreened exchange a metal's shear constants may be further off."], "in_general": "The crystal is strained slightly along each independent direction, in the hybrid that relaxed it and its own magnetic order. Each cell's atoms are relaxed on a coarse k-mesh, and r²SCAN's change of stress on a fine one corrects for that, except in a magnetic or correlated insulator, or where a strain nearly closes r²SCAN's gap. The moduli are Hill's means at 0 K. The DFT code relaxes the crystal and each strained cell's atoms, and gives the stresses. Our own scripts combine them and fit the constants.", "caveats": ["Those differ slightly, which adds to the error of any difference between the runs, and can by itself fail a check."]}, "caution": "Some of these results are doubtful; see the notes after them.", "structure": {"cell": {"a": 4.241, "c": 18.19}, "sites": [["Sr", "2a", 0, 0, 0], ["In", "4f", "1/3", "2/3", 0.1734], ["As", "4f", "1/3", "2/3", 0.6092]], "relaxed_in": "r²SCANh", "starting_structure": "a calculated one from the Materials Project"}, "values": {"bulk_modulus_in_GPa": 52, "shear_modulus_in_GPa": 34, "Young's_modulus_in_GPa": 84}, "notes_on_the_results": {"notes": ["The DFT code strained the relaxed crystal in r²SCANh. Its stresses are corrected for a coarse k-mesh by runs of r²SCAN. r²SCAN has next to no gap there, so a second coarse mesh checks that correction. With unscreened exchange a metal's shear constants may be further off.", "Elastic constants in GPa (atoms relaxed under strains of about 2%, x along a and y in the plane of a and b): C₁₁ = 99.5, C₁₂ = 27.7, C₁₃ = 28.3, C₃₃ = 98.4, C₄₄ = 32.3.", "A polycrystal, by Hill's mean: bulk modulus 51.8 GPa, shear modulus 34.3 GPa, Young's modulus 84.2 GPa, Poisson's ratio 0.23.", "A strain moves atoms by up to 0.07 Å, so a constant may depend on the strain's size.", "With 72 k-points on the coarse mesh in place of 54, the bulk and shear moduli are 51.8 and 34.3 GPa, and single strains' stiffnesses move by up to 1%.", "Held at r²SCANh's lattice and not its own, and with its atoms relaxed, r²SCAN gives a bulk modulus of 51.7 GPa and a shear modulus of 33.1 GPa."], "on_the_method": {"caveats": ["With 72 k-points on the coarse mesh in place of 54, the bulk and shear moduli are 51.8 and 34.3 GPa, and single strains' stiffnesses move by up to 1%."]}}, "run_times": {"this_calculation": ["r²SCAN relaxation in a fixed cell for the elastic constants, 5 runs (10 atoms, 784 k-points): from 19 s (3 steps) to 1.9 min (5 steps) on 16 vCPUs, summing to 4.8 min.", "r²SCANh relaxation in a fixed cell for the elastic constants, 4 runs (10 atoms, 54 k-points): from 27 s to 1.7 min (both of those: 4 steps) on 16 vCPUs (AMD EPYC), summing to 4.3 min.", "r²SCAN single point for the elastic constants, 8 runs (10 atoms): from 6 s (54 k-points) to 9 s (72 k-points) on 4 vCPUs (AMD EPYC), summing to 62 s.", "r²SCAN single point for the elastic constants, 2 runs (10 atoms, 784 k-points): 21 to 22 s each on 4 vCPUs (AMD EPYC).", "r²SCAN single point for the elastic constants, 2 runs (10 atoms, 784 k-points): 18 to 21 s each on 16 vCPUs (AMD EPYC).", "r²SCANh single point for the elastic constants, 4 runs (10 atoms, 72 k-points): 25 to 71 s each on 16 vCPUs, summing to 3.2 min.", "Together these used 3.6 vCPU-hours."]}}